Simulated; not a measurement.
{"formula": "Nb2PtZn", "space_group": "Pmmm", "property": "relaxed structure and formation energy", "method": {"name": "r²SCAN", "program": "dft", "known_error": "On alloys and other crystals with few anions or none in our tests, it missed measured formation enthalpies by 0.05 eV per atom and volumes by 1.5% on average. Its competing phases and elements may have used any of our builds. Put on one zero, their energies agreed within 0.13 meV per atom in nine of ten, but about one magnetic run in fifty ended in another state."}, "notes": ["A learned potential took the relaxation's first steps, and DFT finished it. No distortion of lower symmetry was looked for, except any that an order of spins or orbitals brings, so the crystal may be unstable against one.", "The values with spin–orbit coupling rest on a further run, with no atom moved. All the others leave it out.", "The hull is built from a list of measured and predicted phases of these elements, in the same method. Most of those were relaxed by a learned potential and then loosely by DFT, which in a few left the potential's cell as it was.", "In our tests the cohesive energies of 22 transition metals missed by 0.4 eV per atom on average, and a compound carries its elements' errors in proportion.", "The states at the Fermi level are averaged over about 0.1 eV.", "The formation energy is relative to bcc Nb, fcc Pt and hcp Zn.", "Our list of phases has no other structure of this formula, so none was compared."], "values": {"formation_energy_eV_per_atom": -0.406, "energy_above_hull_meV_per_atom": 77, "cohesive_energy_eV_per_atom": 5.41, "band_gap_eV": 0.0, "states_at_fermi_level_per_eV_per_atom": 0.6, "unenhanced_sommerfeld_coefficient_mJ_per_K2_per_mol_of_atoms": 1.41, "density_g_per_cm3": 11.56, "volume_Å3_per_atom": 16.03, "magnetic_order": "none", "formation_energy_with_spin_orbit_eV_per_atom": -0.405, "band_gap_with_spin_orbit_eV": 0.0, "states_at_fermi_level_with_spin_orbit_per_eV_per_atom": 0.62, "dimensions_of_bonding": 3, "is_polar": false, "nearest_neighbours_Å": {"Nb–Nb": 2.77, "Pt–Pt": 2.8, "Zn–Zn": 2.8}, "neighbours": {"Nb": "4 Nb (1 at 2.77, 2 at 2.80 and 1 at 2.82 Å), 4 Zn at 2.84 Å and 4 Pt at 2.85 Å [cuboctahedron]", "Pt": "2 Pt at 2.80 Å, 2 Zn at 2.80 Å and 8 Nb at 2.85 Å [cuboctahedron]", "Zn": "2 Zn at 2.80 Å, 2 Pt at 2.80 Å and 8 Nb at 2.84 Å [cuboctahedron]"}, "lowest_mixture_of_other_formulas": [{"formula": "NbPtZn", "space_group": "P6_3/mmc", "share_of_atoms": 0.45, "formation_energy_eV_per_atom": -0.589, "structure_is_by_analogy": true}, {"formula": "Nb3Pt", "space_group": "Pm-3n", "share_of_atoms": 0.4, "formation_energy_eV_per_atom": -0.457, "structure_is_from": "the Materials Project"}, {"formula": "NbZn2", "space_group": "P6_3/mmc", "share_of_atoms": 0.15, "formation_energy_eV_per_atom": -0.232, "structure_is_from": "the Materials Project"}], "energy_above_that_mixture_meV_per_atom": 77}, "structure": {"cell": {"a": 2.796, "b": 4.099, "c": 5.594}, "sites": [["Nb", "2q", 0, 0, 0.2521], ["Pt", "1f", 0.5, 0.5, 0], ["Zn", "1h", 0.5, 0.5, 0.5]], "relaxed_in": "r²SCAN", "before_relaxation": {"source": "a calculated one from the Alexandria database", "space_group": "Pmmm", "cell": {"a": 2.829, "b": 4.117, "c": 5.637}, "sites": [["Nb", "2q", 0, 0, 0.2527], ["Pt", "1f", 0.5, 0.5, 0], ["Zn", "1h", 0.5, 0.5, 0.5]]}}, "notes_on_the_results": {"notes": ["No lower state came from starting with parallel or opposed spins."]}, "run_times": {"relaxation_and_ground_state": ["The learned potential PET-MAD, first guess at the structure, which DFT may not use (4 atoms): 9 s on 4 vCPUs (Intel Xeon).", "r²SCAN single point, 14 runs: from 5 s (4 atoms, 600 k-points, light settings) to 17 s (8 atoms, 250 k-points, spin-polarised, light settings) on 4 vCPUs (AMD EPYC), summing to 2.2 min.", "r²SCAN relaxation (4 atoms, 600 k-points, 6 steps): 13 s on 4 vCPUs (AMD EPYC).", "r²SCAN relaxation (4 atoms, 3,240 k-points, 6 steps): 20 s on 16 vCPUs (AMD EPYC).", "r²SCAN single point with band energies (4 atoms, 672 k-points, bands at 550 k-points): 15 s on 4 vCPUs (AMD EPYC).", "r²SCAN single point with density of states (4 atoms, 2,592 k-points): 21 s on 4 vCPUs (AMD EPYC).", "r²SCAN+SOC single point with density of states (4 atoms, 2,592 k-points): 29 s on 16 vCPUs (AMD EPYC).", "Together these used 26 vCPU-minutes."]}}